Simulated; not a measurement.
{"formula": "K3Ni2Cl7", "space_group": "I4/mmm", "property": "magnetic ground state among collinear orders", "method": {"name": "r²SCAN+U (U = 2.4 eV on Ni)", "program": "dft", "known_error": "On oxides and halides with a U in our tests, it told rightly whether a magnet has a net moment or is an antiferromagnet in 158 of 184, missed measured ordered moments by 0.3 μB on average, and gave an order to 10 of 11 that really have none. Its competing phases and elements may have used any of our builds. Put on one zero, their energies agreed within 0.13 meV per atom in nine of ten, but about one magnetic run in fifty ended in another state."}, "notes": ["The moments are spins alone, and a site's is that within a sphere whose radius is about 0.4 of its atom's shortest bond.", "A label such as Cl2 counts that element's sites, in the structure's order.", "In our tests on five chlorides and bromides, the gap in r²SCAN with a U was up to 1.5 eV too narrow."], "caution": "Some of these results are doubtful; see the notes after them.", "structure": {"cell": {"a": 4.831, "c": 24.98}, "sites": [["K", "2a", 0, 0, 0], ["K", "4e", 0, 0, 0.1812], ["Ni", "4e", 0, 0, 0.4017], ["Cl", "2b", 0, 0, 0.5], ["Cl", "4e", 0, 0, 0.3065], ["Cl", "8g", 0, 0.5, 0.0952]], "relaxed_in": "r²SCAN+U (U = 2.4 eV on Ni)", "starting_structure": "a calculated one from the Alexandria database"}, "values": {"magnetic_order": "antiferromagnetic", "kind_of_order_is_decided_in_this_method": true, "net_moment_μB_per_formula_unit": 0.0, "site_moments_μB": {"Ni": [1.64, -1.64], "Cl2": [0.04, -0.04]}, "list_of_orders": [{"order": "the ground state's order (spins opposed in all of the Ni–Ni pairs at 4.86 Å, all at 4.97 Å and half at 8.28 Å)", "energy_meV_per_magnetic_atom": -107}, {"order": "spins opposed in all of the Ni–Ni pairs at 4.86 Å, none at 4.97 Å and half at 8.28 Å", "energy_meV_per_magnetic_atom": -94}, {"order": "spins opposed in half of the Ni–Ni pairs at 4.86 Å, all at 4.97 Å and half at 8.28 Å", "energy_meV_per_magnetic_atom": -68}, {"order": "spins opposed in half of the Ni–Ni pairs at 4.86 Å, none at 4.97 Å and half at 8.28 Å", "energy_meV_per_magnetic_atom": -50}, {"order": "parallel spins", "energy_meV_per_magnetic_atom": 0}]}, "ground_state": {"method": "r²SCAN+U", "program": "dft", "energy_above_hull_meV_per_atom": 21}, "notes_on_the_results": {"notes": ["By their coarse meshes of k-points, the list's energies can be several meV off.", "Spins are opposed in all of the Ni–Ni pairs at 4.83 Å and in all at 4.91 Å. The pairs that Cl bridges at over 140° are Ni–Cl–Ni at 4.83 Å (176°) and 4.91 Å (180°), all opposed.", "This is the lowest state found from nine collinear starts. The list's distances and energies, per Ni, are from rougher runs with fewer k-points, on the structure relaxed from parallel spins. With the two compared states relaxed and with the full k-points, this state lies 111 meV per Ni below parallel spins. The list leaves out further states, from −22 up."]}}